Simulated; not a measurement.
{"formula": "VBO3", "space_group": "R-3c", "property": "pair of antisites", "of": {"defect": "B and V on each other's sites", "ends_as": "another defect, in which an exchanged atom lies far from the site that it was given", "charge": 0}, "method": {"name": "r²SCAN+U (U = 1 eV on V) supercell, relaxed in a fixed cell", "program": "dft", "known_error": "It wasn't checked against measurement; in our tests larger cells changed it by up to 0.52 eV, and may change it by more where the two atoms aren't neighbours or leave their sites."}, "notes": ["Two nearby atoms of unlike elements, from among B and V, were exchanged in a ferromagnetic supercell of 110 atoms that repeats every 10.1 Å, and all atoms were relaxed in the fixed cell.", "Only the neutral defect was calculated, though in a crystal with a gap a charged one may cost less.", "The remaining notes are on the crystal's structure and ground state.", "The measured crystal that matches it was made under high pressure, and may be only metastable at normal pressure.", "In our tests on oxides, the gap in r²SCAN with a U missed measured ones by 0.5 eV on average, and was about as often too wide as too narrow.", "r²SCAN+U can choose the wrong magnetic order, or give one to a crystal that really has none."], "caution": "Some of these results are doubtful; see the notes after them.", "values": {"energy_to_exchange_two_nearby_atoms_eV": 3.24}, "structure": {"cell": {"a": 4.628, "c": 14.55}, "sites": [["V", "6b", 0, 0, 0], ["B", "6a", 0, 0, 0.25], ["O", "18e", 0.2976, 0, 0.25]], "relaxed_in": "r²SCAN+U (U = 1 eV on V)", "starting_structure": "a measured one from the Crystallography Open Database"}, "ground_state": {"method": "r²SCAN+U", "program": "dft", "energy_above_hull_meV_per_atom": 0, "magnetic_order": "ferromagnetic"}, "notes_on_the_results": {"notes": ["The pair is B–V (2.93 Å), whose exchange takes 3.24 eV.", "The exchanged V ends 1.0 Å and the exchanged B ends 1.1 Å from the site that it was given, so the energy is that of what the swap turns into, and not of a plain pair of antisites. The distances that shorten by 0.4 Å or more, to under 3.6 Å, are 3 B–O from 2.03 to 1.39 Å, 1 V–V from 3.64 to 2.81 Å, 3 O–V from 2.92 to 2.09 Å, 3 B–V from 3.61 to 2.97 Å, 3 B–V from 3.61 to 3.09 Å, 1 B–B from 2.93 to 2.52 Å and 9 more, which may include new bonds. In all, 1 B and 1 V move by 1.0 to 1.1 Å.", "The exchanged atoms' moments: V +1.4 μB, against +1.6 on its own site. Each is counted in a sphere whose size follows the atom's shortest bond, so part of a change can come from that. The crystal's gap in r²SCAN+U is 1.13 eV, and the swap leaves 2.0 electrons in it, about 0.3 eV above the valence band. Further filled levels lie up to about 0.3 eV above the valence band.", "With a U, electrons can settle in several states. Those beside the swap weren't fully searched, and no start moved an electron between atoms, so a lower state may have been missed.", "A learned potential (PET-OMat) gave DFT its first guess. It also pushed the atoms around this pair to look for other minima, and the lowest that it reached in that way led DFT to the form that counts."]}, "run_times": {"this_property": ["The learned potential PET-OMat, relaxations of a supercell with an antisite pair (110 atoms, 1 defect position): 2.4 min on 16 vCPUs (AMD EPYC).", "r²SCAN+U relaxation in a fixed cell, 2 runs (110 atoms, 8 k-points, spin-polarised): 1.8 min (5 steps) and 3.2 min (10 steps) on 16 vCPUs (AMD EPYC).", "r²SCAN+U single point, 3 runs (spin-polarised): from 13 s (10 atoms, 297 k-points) to 1.8 min (110 atoms, 8 k-points) on 16 vCPUs (AMD EPYC), summing to 3.6 min.", "r²SCAN+U single point (10 atoms, 88 k-points, spin-polarised): 15 s on 4 vCPUs (AMD EPYC).", "Together these used 3.0 vCPU-hours.", "Its runs, timed or not, include those on the perfect crystal."]}}